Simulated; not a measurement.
{"formula": "TaW5Mo6", "space_group": "Immm", "property": "Bader charges", "method": {"name": "r²SCAN, with Bader's analysis of the density", "program": "our DFT code", "known_error": "In our tests on over 100 crystals, our DFT code's and VASP's mean charges of an element differed by 0.01 e in the median, and by about 0.3 e at most, in perchlorates, where our DFT code's match a calculation with all the electrons."}, "notes": ["Sites are numbered by element in the order of the structure's list, and are given only where an element's atoms differ by 0.05 e or more.", "A Bader charge is not an oxidation state: in a salt it's usually smaller, and in an alloy it also counts how the atoms share the space.", "Our own script averages the atoms' charges, and gives any maximum of the density on a bond between two like atoms of a non-metal or metalloid to those atoms.", "Electrons between the atoms, as in an electride, count as an atom's unless the density has a maximum there.", "The values leave out spin–orbit coupling."], "structure": {"cell": {"a": 4.482, "b": 6.334, "c": 13.441}, "sites": [["Ta", "2a", 0, 0, 0], ["W", "2d", 0.5, 0, 0.5], ["W", "4i", 0, 0, 0.3334], ["W", "4j", 0.5, 0, 0.1672], ["Mo", "4h", 0, 0.2476, 0.5], ["Mo", "8l", 0, 0.2511, 0.1678]], "relaxed_in": "r²SCAN", "starting_structure": "a calculated one from the Alexandria database"}, "values": {"mean_charges_e": {"Ta": 0.73, "W": -0.1, "Mo": -0.04}, "charges_of_unlike_sites_e": {"W1": -0.11, "W2": -0.06, "W3": -0.13, "Mo1": -0.09, "Mo2": -0.02}, "mean_basin_volumes_Å3": {"Ta": 14.5, "W": 16.8, "Mo": 15.4}}, "ground_state": {"method": "r²SCAN", "program": "our DFT code", "energy_above_hull_meV_per_atom": 0, "magnetic_order": "none"}, "run_times": {"this_property": ["Our DFT code, r²SCAN single point with Bader charges (12 atoms, 480 k-points): 23 s on 16 vCPUs (AMD EPYC)."]}}